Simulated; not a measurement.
{"material": "amorphous Sr₀.₆La₀.₄O₁.₂ on InGaAs₂", "family": "amorphous insulators on silicon, germanium and other cubic channels", "design": {"channel": "InGaAs2", "host": "Sr", "guest": "La", "share": 0.4, "nitrogen": 0}, "what": "band alignment of amorphous Sr₀.₆La₀.₄O₁.₂ and InGaAs₂(001), as the mean of 10 stacks", "method": "A stack is periodic, with two abrupt interfaces on InGaAs₂(001), and has no native oxide, interlayer, hydrogen or fixed charge. Both of the channel's faces end in Ga and In. The insulator has just enough extra anions to take the electrons of the faces' cut bonds. The channel is an unstrained, ordered cell of eight atoms, and not a random alloy. The insulator was melted and quenched between the faces by the learned potential PET-MAD, with every mass set to 25 u, under restraints that keep the channel whole, its back bonds free of anions, the anions apart and the film unpolarised. Then r²SCAN relaxed it for up to about eight steps at one k-point, with the channel's inner planes held, and lined up the two sides by the potentials at their atoms. The insulator's edges are medians over 6 cells of the glass alone, which PET-MAD quenched and r²SCAN relaxed. They are from PBE0 with 1/ε∞ of exact exchange, in one snapshot of PET-MAD's zero-point and 300 K vibrations. The channel's edges are HSE06's at r²SCAN's lattice, with the valence edge raised as spin–orbit coupling raises r²SCAN's. The code is our DFT code, but for the channel's lattice and spin–orbit shift and the glass's ε∞, which are VASP's. The optical permittivity is from r²SCAN in VASP.", "check_against_measurements": {"summary": "This method failed its check, against internal photoemission from one group on 12 channels and photoemission from seven groups on silicon. Between channels, a change in the insulator's conduction edge over the channel's valence edge was 0.68 eV off (root mean square), where 0.5 was allowed and predicting no change gives 0.70. A change of insulator was 0.69 eV off for electrons, against 0.64, and 0.87 for holes, against 0.92. Without silica, both were about twice as far off as predicting no change. Against internal photoemission, the conduction edges of insulators other than silica lay 0.5 eV too low on silicon, on average, and 0.5 eV too high on germanium. Barriers for holes were 0.7 eV too high on average, and Al₂O₃'s and HfO₂'s on silicon 0.9 to 2.3 eV too high. Nine of the alloy channels weren't compared, SiGe among them. The channel's gap, which the barrier for electrons subtracts, is unchecked, as are the density, the permittivity and the bonds.", "properties": {}}, "caveats": ["The potential feels no long-range field, and it sets where the ions near the interface end up, and so the interface's dipole. Melting eight pairs again in r²SCAN moved their mean barriers by up to 0.7 eV, and the standard errors leave that out.", "A stack has a gap if r²SCAN gives it over 0.3 eV at its one k-point. The others are averaged in, and the mean is unsound if they are the majority.", "By our own rule, a cell is partly crystallised if its cations' strongest Bragg peak is over half a perfect crystal's. Glassy ones have 0.15 to 0.4 of it, and some lie between.", "The hybrid's gaps of these glasses can miss those of real films by about 2 eV either way. Silica's is 9.9 eV against a measured 8.9 (Afanas'ev and Stesmans, 2000)."], "percent_of_stacks_with_a_gap": 100.0, "channel_gap_ev": 0.52, "values": {"electron_barrier_ev": 2.131, "hole_barrier_ev": 1.8, "insulator_gap_ev": 4.452, "density_g_cm3": 4.773, "optical_permittivity": 3.471}, "standard_errors_of_sampling": {"electron_barrier_ev": 0.112, "hole_barrier_ev": 0.086, "insulator_gap_ev": 0.072, "density_g_cm3": 0.04, "optical_permittivity": 0.015}, "standard_deviation_between_stacks_ev": 0.266, "with_the_glass_edges_from": {"r2scan": {"electron_barrier_ev": 1.593, "hole_barrier_ev": 0.643}, "hse06": {"electron_barrier_ev": 1.822, "hole_barrier_ev": 1.326}, "dielectric_dependent_pbe0_at_rest": {"electron_barrier_ev": 2.248, "hole_barrier_ev": 1.925}}, "partly_crystallised_but_counted_with_the_rest": {"stacks": "0 of 10", "cells_of_the_glass": "0 of 6"}, "definitions": "The barrier for holes is the channel's valence edge less the insulator's, and that for electrons is the insulator's conduction edge less the channel's. By our own rule, the glass's valence edge passes over one filled level for every 20 anions, which in oxides usually puts it 0.2 to 0.7 eV under the highest, and with nitrogen can put it further. Its conduction edge passes over up to as many empty levels that are spread over fewer than ten atoms.", "run_times": ["r²SCAN and HSE06 on the channel's crystal in our DFT code (8 atoms): 279 s on 16 vCPUs (AMD EPYC).", "melt, quench and vibrations of the glass with PET-MAD, 6 runs (99 atoms): 1,492 to 2,119 s each on 4 vCPUs (AMD EPYC).", "r²SCAN relaxation of the glass in our DFT code, 6 runs (99 atoms): 334 to 785 s each on 16 vCPUs (AMD EPYC, Intel Xeon).", "levels of the glass in our DFT code, once with HSE06 and twice with dielectric-dependent PBE0, 6 runs (99 atoms): 349 to 978 s each on 16 vCPUs (AMD EPYC, Intel Xeon).", "melt and quench of the insulator on the channel with PET-MAD, 10 runs (232 atoms): 476 to 1,099 s each on 16 vCPUs (AMD EPYC, Intel Xeon).", "r²SCAN relaxation of the stack in our DFT code, 10 runs (232 atoms): 401 to 931 s each on 16 vCPUs (AMD EPYC, Intel Xeon)."]}